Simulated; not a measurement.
{"formula": "Sr3Ag3Ga", "space_group": "C2/m", "property": "electric field gradients and quadrupole couplings", "method": {"name": "r²SCAN", "program": "dft", "known_error": "In our tests on 74 crystals, 83 quadrupole couplings of various elements lay typically 10% from the measured ones, and within 25% four times in five, though small ones can be far off."}, "notes": ["The gradients are for atoms at rest. Vzz is the tensor's principal value of largest size. A coupling is the size of eQVzz/h, for the isotope's tabulated quadrupole moment Q (Stone, IAEA, INDC(NDS)-0833, 2021). A site's number counts its element's sites in the structure's order."], "caution": "Some of these results are doubtful; see the notes after them.", "values": {"sites": {"Sr1": {"Vzz_1e21_V_per_m2": 2.32, "asymmetry": 0.18, "isotope": "87Sr", "quadrupole_coupling_size_MHz": 17.1, "highest_NQR_line_MHz": 2.85}, "Sr2": {"Vzz_1e21_V_per_m2": -1.4, "asymmetry": 0.86, "isotope": "87Sr", "quadrupole_coupling_size_MHz": 10.3, "highest_NQR_line_MHz": 1.61}, "Sr3": {"Vzz_1e21_V_per_m2": 1.97, "asymmetry": 0.48, "isotope": "87Sr", "quadrupole_coupling_size_MHz": 14.5, "highest_NQR_line_MHz": 2.37}, "Ag1": {"Vzz_1e21_V_per_m2": -7.94, "asymmetry": 0.46}, "Ag2": {"Vzz_1e21_V_per_m2": -5.25, "asymmetry": 0.95}, "Ag3": {"Vzz_1e21_V_per_m2": -8.62, "asymmetry": 0.5}, "Ga": {"Vzz_1e21_V_per_m2": 5.38, "asymmetry": 0.09, "Vzz_axis": "at 82° to its shortest bond (to Ag)", "isotope": "69Ga", "quadrupole_coupling_size_MHz": 22.2, "highest_NQR_line_MHz": 11.1}}}, "structure": {"cell": {"a": 11.596, "b": 4.657, "c": 15.953, "beta": 110.12}, "sites": [["Sr", "4i", 0.0376, 0, 0.3908], ["Sr", "4i", 0.1034, 0, 0.9211], ["Sr", "4i", 0.2529, 0, 0.2375], ["Ag", "4i", 0.3534, 0, 0.4587], ["Ag", "4i", 0.3956, 0, 0.9201], ["Ag", "4i", 0.4479, 0, 0.7586], ["Ga", "4i", 0.2502, 0, 0.5993]], "relaxed_in": "r²SCAN", "starting_structure": "a calculated one from the Alexandria database"}, "ground_state": {"method": "r²SCAN", "program": "dft", "energy_above_hull_meV_per_atom": 42, "magnetic_order": "none"}, "notes_on_the_results": {"notes": ["By Löwdin's projections, Ga's p orbital along the axis of Vzz holds 0.78 electrons, and the two across it 0.90 each on average. These counts move charge from anions to cations, so they compare only between sites with like neighbours, and to about 0.03 electron. In our tests an imbalance of under 0.2 electron followed the gradient poorly.", "At Sr1, Sr2, Sr3, Ag1, Ag2 and Ag3, a coarser mesh of k-points may change the gradient by up to a quarter, or by 0.04 × 10²¹ V/m² where it is small.", "Where the asymmetry is near 1, Vzz's sign and axis say little."]}, "run_times": {"this_property": ["r²SCAN single point with electric field gradients, 2 runs (14 atoms): 32 s (288 k-points) and 47 s (540 k-points) on 16 vCPUs (Intel Xeon).", "r²SCAN single point (14 atoms, 288 k-points): 49 s on 16 vCPUs (Intel Xeon).", "Together these used 34 vCPU-minutes."]}}